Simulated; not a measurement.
{"formula": "BaRhTaO6", "space_group": "P312", "property": "magnetic ground state among collinear orders", "method": {"name": "r²SCAN", "program": "dft", "known_error": "On insulators without a U in our tests, it told rightly whether a magnet has a net moment or is an antiferromagnet in 124 of 135, missed measured ordered moments by 0.4 μB on average, and gave an order to 9 of 22 that really have none. Its competing phases and elements may have used any of our builds. Put on one zero, their energies agreed within 0.13 meV per atom in nine of ten, but about one magnetic run in fifty ended in another state."}, "notes": ["The moments are spins alone, and a site's is that within a sphere whose radius is about 0.4 of its atom's shortest bond. That holds only a third to three quarters of a 4d or 5d ion's spin.", "The values with spin–orbit coupling rest on a further run, with no atom moved and the spins started along c. All the others leave it out.", "The magnetic orders were compared without spin–orbit coupling, which is strong on Rh, and can change which is lowest."], "caution": "Some of these results are doubtful; see the notes after them.", "structure": {"cell": {"a": 5.274, "c": 5.751}, "sites": [["Ba", "1a", 0, 0, 0], ["Rh", "1d", "1/3", "2/3", 0.5], ["Ta", "1f", "2/3", "1/3", 0.5], ["O", "6l", 0.004, 0.3867, 0.3089]], "relaxed_in": "r²SCAN", "starting_structure": "a calculated one from the Alexandria database"}, "values": {"magnetic_order": "antiferromagnetic", "kind_of_order_is_decided_in_this_method": true, "net_moment_μB_per_formula_unit": 0.0, "site_moments_μB": {"Rh": [0.92, -0.92], "O": [0.18, -0.18, 0.12, -0.12, 0.07, -0.07]}, "with_spin_orbit": {"sizes_of_spin_moments_μB": {"Rh": 0.91, "O": {"from": 0.07, "to": 0.18}}}, "without_it_on_the_same_k_points": {"sizes_of_spin_moments_μB": {"Rh": 0.92, "O": {"from": 0.07, "to": 0.18}}}, "list_of_orders": [{"order": "the ground state's order (spins opposed in none of the Rh–Rh pairs at 5.24 Å, none at 5.29 Å and all at 5.75 Å)", "energy_meV_per_magnetic_atom": -2.0}, {"order": "parallel spins", "energy_meV_per_magnetic_atom": 0}, {"order": "spins opposed in all of the Rh–Rh pairs at 5.24 Å, half at 5.29 Å and none at 5.75 Å", "energy_meV_per_magnetic_atom": 8.7}, {"order": "spins opposed in all of the Rh–Rh pairs at 5.24 Å, half at 5.29 Å and all at 5.75 Å", "energy_meV_per_magnetic_atom": 9.0}]}, "ground_state": {"method": "r²SCAN", "program": "dft", "energy_above_hull_meV_per_atom": 119}, "notes_on_the_results": {"notes": ["By their coarse meshes of k-points, the list's energies can be several meV off.", "Spins are parallel out to 5.27 Å, and opposed in all of the Rh–Rh pairs at 5.75 Å and in all at 7.80 Å. The spins form alternating (001) layers, 5.8 Å apart.", "This is the lowest state found from 21 collinear starts. The list's distances and energies, per Rh, are from rougher runs with fewer k-points, on one structure close to the final one. With the two compared states relaxed and with the full k-points, this state lies 2.1 meV per Rh below parallel spins. The list leaves out further states, from +12.4 up.", "The starting structure's symmetry leaves electrons in a partly filled degenerate level, so strains that split it were tried too, and led to this state. Parallel spins weren't found with the same distortion, so the small difference between the two may hold more than a coupling of the spins.", "A distortion to a lower symmetry strains the crystal by up to 1.2% and shifts atoms by up to 0.02 Å, which is averaged out in the structure that is given. Before that averaging, Rh has 6 O (2 at 1.93, 2 at 1.96 and 2 at 1.99 Å).", "Without a U, the gap in r²SCAN of a compound with moments on an open d shell can be several times too narrow."]}}